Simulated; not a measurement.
{"material": "amorphous Ge₂₅Sb₁₇As₁₄Se₄₄", "nominal_atomic_percent": {"As": 14.0, "Ge": 25.0, "Sb": 17.0, "Se": 44.0}, "how_its_cells_were_made": "A learned potential (a NEP) cooled 6 melts of about 100 atoms (starting temperature 1200 K) at 0.7 K/ps, under 0.3 GPa, and another, PET-MAD, annealed them. VASP, in r²SCAN+rVV10 without spin, then relaxed each glass's atoms and volume at 0 K. The melts were cooled under a load, which was chosen to bring six trial glasses near their measured densities. So fast a quench leaves more disorder than a real glass has, and the composition may really crystallise or unmix.", "cell": "Number 3 of 6. One cell's values scatter about the glass's.", "atoms_in_the_cell": {"As": 14, "Ge": 24, "Sb": 16, "Se": 43}, "structure": {"method": "A learned potential's quench, last relaxed in r²SCAN+rVV10 by our DFT code.", "cubic_cell_side_angstrom": 13.909, "positions_angstrom": {"As": [[0.37, 1.94, 4.03], [10.33, 3.63, 3.57], [5.73, 7.16, 5.99], [2.44, 11.6, 10.75], [10.26, 7.59, 13.11], [0.45, 10.9, 7.17], [6.15, 13.31, 12.76], [2.73, 6.13, 4.96], [13.65, 5.28, 13.4], [3.93, 12.89, 6.72], [11.33, 8.84, 9.32], [2.7, 13.0, 4.56], [12.54, 7.38, 0.27], [5.17, 10.78, 6.36]], "Ge": [[12.23, 1.78, 13.13], [2.13, 12.38, 8.35], [1.12, 5.19, 6.64], [0.27, 13.52, 4.9], [11.45, 10.8, 3.96], [11.85, 5.22, 4.56], [7.68, 12.16, 1.8], [9.5, 0.03, 1.59], [3.7, 13.21, 12.27], [7.04, 4.95, 13.19], [13.43, 3.63, 5.6], [11.6, 0.84, 2.92], [13.2, 10.51, 9.3], [4.23, 4.15, 5.01], [11.35, 7.17, 6.1], [8.09, 10.89, 9.31], [12.05, 6.87, 2.66], [7.26, 12.09, 6.0], [9.44, 9.05, 1.05], [2.75, 1.56, 4.58], [6.47, 1.65, 11.82], [10.95, 9.52, 11.65], [1.0, 10.02, 2.45], [7.08, 0.57, 8.61]], "Sb": [[13.05, 6.83, 9.9], [0.66, 9.2, 11.25], [0.1, 13.85, 10.69], [9.73, 2.6, 5.95], [4.32, 9.94, 9.85], [4.77, 10.3, 3.7], [9.01, 2.46, 11.42], [5.16, 8.17, 12.16], [3.82, 6.23, 9.11], [8.26, 5.12, 2.55], [5.7, 0.09, 1.46], [9.24, 6.71, 10.27], [2.14, 5.51, 0.84], [1.78, 1.07, 0.62], [8.19, 8.08, 6.69], [1.59, 8.29, 0.28]], "Se": [[5.41, 3.23, 13.23], [6.04, 8.01, 3.75], [7.21, 5.08, 10.76], [7.73, 1.58, 2.19], [9.6, 7.5, 2.99], [9.2, 4.45, 0.2], [1.79, 4.62, 8.87], [3.35, 6.37, 11.63], [13.44, 13.84, 13.89], [9.39, 5.92, 7.61], [9.01, 11.01, 11.49], [10.5, 0.3, 5.05], [13.06, 12.55, 2.98], [13.65, 7.17, 7.03], [6.42, 4.89, 5.64], [11.18, 5.14, 10.88], [13.13, 8.75, 3.77], [7.27, 9.96, 0.82], [7.1, 8.69, 8.99], [3.59, 2.49, 6.6], [4.15, 2.79, 3.04], [2.46, 9.45, 4.37], [10.12, 0.54, 13.04], [2.69, 8.5, 8.43], [6.24, 12.39, 9.43], [12.87, 10.49, 12.7], [12.88, 12.7, 6.68], [6.13, 6.57, 0.62], [5.42, 1.9, 9.66], [9.31, 1.12, 9.22], [3.92, 9.45, 0.13], [8.34, 11.39, 4.01], [11.97, 3.01, 7.33], [9.23, 11.52, 7.34], [10.92, 10.8, 1.49], [12.75, 2.27, 10.88], [6.94, 0.57, 6.22], [1.14, 5.38, 3.28], [1.35, 0.72, 8.52], [11.95, 12.5, 9.77], [2.77, 12.54, 0.53], [2.68, 1.5, 12.12], [12.64, 3.51, 0.82]]}}, "density": {"method": "The volume that VASP's r²SCAN+rVV10 gave after the learned potential's quench.", "known_error": "It was about 4% under the measured density in 32 chalcogenide glasses and films.", "g_per_cm3": 5.02}, "thermal_conductivity": {"method": "Calculated by the harmonic theory of Allen and Feldman, in r²SCAN+rVV10 without spin, by our plane-wave PAW DFT code. That relaxed the cell's atoms again at its volume, to 0.003 eV/Å, and found its force constants by perturbation theory, at 300 eV and Γ. They were interpolated to 4×4×4 wavevectors, with the long-ranged forces of the Born charges. A mode's diffusivity sums its couplings to the others by the heat flux, and we gave that sum's delta function a Gaussian's standard deviation of 0.4 meV, which is four spacings of the lower half of the modes. The modes have Bose–Einstein statistics, and the structure is frozen at every temperature. Anharmonicity, the long free paths of sound waves, any electrons' heat and a film's interfaces are left out.", "known_error": "It usually reads low, and it failed its check on changes. For about 35 chalcogenide glasses and films at room temperature, it gave a median of about 0.75 of the measured value, and 0.6 to 1.15 for eight in ten. Most bulk selenides read about 0.7, as did Ge₂Sb₂Te₅, the best-measured film, while one laboratory's films and two Te-rich glasses mostly read high. It followed the changes among bulk Ge–Ga–Se glasses, but among like tellurides it did worse than assuming none. Other temperatures are unchecked, and many such glasses soften or crystallise below 600 K.", "at_300_k_w_per_m_k": 0.182, "along_x_y_and_z_at_300_k_w_per_m_k": [0.183, 0.196, 0.169], "by_temperature_w_per_m_k": {"100 K": 0.165, "150 K": 0.175, "200 K": 0.179, "250 K": 0.181, "300 K": 0.182, "400 K": 0.184, "500 K": 0.184, "600 K": 0.185}}, "dielectric_response": {"method": "Perturbation theory in r²SCAN+rVV10 by our DFT code, on one shifted k-point, with the ions' part from the harmonic modes at Γ. One soft mode can dominate that part in a cell.", "known_error": "These weren't checked against measurements, and defect levels in a quenched cell's gap can inflate them. In 99 chalcogenide cells the electronic constant was a median 6% above that of a method in VASP, and the static one 9%. In this cell, the program warned that the k-points may be too few for this response.", "electronic_dielectric_constant": 12.9, "static_dielectric_constant": 20.0, "mean_born_charges_e": {"As": -0.39, "Ge": 2.03, "Sb": 2.08, "Se": -1.78}}, "run_times": ["r²SCAN+rVV10 relaxation, perturbation theory with a field and Allen–Feldman sums in our DFT code (97 atoms): 837 s on 16 vCPUs (AMD EPYC)."]}